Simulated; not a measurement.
{"formula": "Rb2TeSe2", "space_group": "Cmc2_1", "property": "surface energy and band edges", "of": {"face": "(1 1 1)", "terminations": ["half a plane of Rb, with RbSe at 0.88 Å beneath it as cut", "half a plane of Rb, with Se at 0.77 Å beneath it as cut"]}, "method": {"name": "r²SCAN+rVV10 on a slab", "program": "dft"}, "notes": ["The cut leaves half of one plane on each side, and a face that ends in a whole plane can have very different values.", "The cut breaks 11.6 Rb–Se (3.48 to 3.63 Å) and 4.3 Rb–Te (3.54 to 4.05 Å) bonds per nm², for the two new faces together.", "The slab's two sides differ, so its energy and stress are their means, and any pair of numbers is in the order of the terminations.", "The slab is bare and stoichiometric. A learned potential (PET-OMat) chose its cut.", "The values leave out spin–orbit coupling.", "The remaining notes are on the crystal's structure and ground state.", "Without spin–orbit coupling, a narrow gap in r²SCAN+rVV10 of a compound of Sb, Te, Hg or Tl can be too wide as well as too narrow."], "caution": "Some of these results are doubtful; see the notes after them.", "structure": {"cell": {"a": 7.917, "b": 10.927, "c": 7.972}, "sites": [["Rb", "4a", 0, 0.0767, 0], ["Rb", "4a", 0, 0.3996, 0.2], ["Te", "4a", 0, 0.279, 0.6419], ["Se", "8b", 0.2544, 0.1609, 0.3386]], "relaxed_in": "r²SCAN+rVV10", "starting_structure": "a calculated one from the Materials Cloud three-dimensional crystals database, as copied in the data set Massive Atomic Diversity", "slab": {"atoms": 100, "thickness_A": 25.0, "surface_cell": {"a": 10.44, "b": 13.49, "gamma": 101.6}}}, "values": {"mean_surface_energy_J_per_m2": null, "ionisation_energy_eV": null, "electron_affinity_eV": null}, "ground_state": {"method": "r²SCAN+rVV10", "program": "dft", "energy_above_hull_meV_per_atom": 0, "magnetic_order": "none"}, "notes_on_the_results": {"notes": ["As cut, the slab has an electric field inside, from a polar cut or from charge that passes between its sides, and it wasn't relaxed. Another termination of this face needn't have one. Such a field tilts a slab's levels, and makes its energy depend on its thickness. So its figures are unreliable, and none is given as a value."], "on_the_method": {"known_error": "None applies, since it gives no value."}}, "run_times": {"this_property": ["The learned potential PET-OMat, first guess at the structure, which DFT may not use (10 atoms): 12 s on 4 vCPUs (AMD EPYC).", "The learned potential PET-OMat, screening and relaxations of candidate slabs, 4 runs (at most 128 atoms): from 41 s (1 face) to 5.6 min (13 faces) on 16 vCPUs (AMD EPYC), summing to 8.4 min.", "r²SCAN+rVV10 relaxation in a fixed cell, 2 runs (9 k-points, cell with vacuum, 5 steps): 66 s (20 atoms) and 84 s (30 atoms) on 16 vCPUs (Intel Xeon).", "r²SCAN+rVV10 single point, 6 runs: from 29 s (10 atoms, 36 k-points) to 85 s (20 atoms, 20 k-points) on 4 vCPUs, summing to 5.0 min.", "r²SCAN+rVV10 single point, 6 runs: from 20 s (30 atoms, 9 k-points, cell with vacuum) to 9.7 min (100 atoms, 30 k-points, cell with vacuum) on 16 vCPUs (Intel Xeon), summing to 22 min.", "r²SCAN+rVV10 single point with band energies, 3 runs (bands at 16 k-points, cell with vacuum): from 41 s (30 atoms, 9 k-points) to 85 s (40 atoms, 16 k-points) on 16 vCPUs (AMD EPYC), summing to 3.3 min.", "r²SCAN+rVV10 single point with band energies (10 atoms, 48 k-points, bands at 1 k-point): 15 s on 4 vCPUs (AMD EPYC).", "HSE06 single point with band energies (10 atoms, 48 k-points, bands at 4 k-points): 67 s on 16 vCPUs (Intel Xeon).", "r²SCAN+rVV10 single point (20 atoms, 4 k-points, cell with vacuum): 29 s on 4 vCPUs (AMD EPYC).", "r²SCAN+rVV10 single point, 6 runs (cell with vacuum): from 21 s (30 atoms, 9 k-points) to 41 s (40 atoms, 16 k-points) on 16 vCPUs (AMD EPYC), summing to 3.1 min.", "HSE06 single point, 3 runs (cell with vacuum): from 30 s (20 atoms, 4 k-points) to 2.8 min (30 atoms, 9 k-points) on 16 vCPUs (AMD EPYC), summing to 5.3 min.", "r²SCAN+rVV10 relaxation in a fixed cell, 4 runs (9 k-points, cell with vacuum): from 29 s (30 atoms, 6 steps) to 36 s (40 atoms, 5 steps) on 16 vCPUs (AMD EPYC), summing to 2.2 min.", "r²SCAN+rVV10 single point with band energies (10 atoms, 3×3×3 k-mesh, bands at 1 k-point): 31 s on 4 vCPUs (Intel Xeon).", "Together these used 13 vCPU-hours.", "These runs were for 6 cuts of its faces together."]}}